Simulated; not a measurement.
{"formula": "LaTiGe", "space_group": "I4/mmm", "property": "relaxed structure and formation energy", "method": {"name": "r²SCAN", "program": "dft", "known_error": "On alloys and other crystals with few anions or none in our tests, it missed measured formation enthalpies by 0.05 eV per atom and volumes by 1.5% on average. Its competing phases and elements may have used any of our builds. Put on one zero, their energies agreed within 0.13 meV per atom in nine of ten, but about one magnetic run in fifty ended in another state."}, "notes": ["A learned potential took the relaxation's first steps, and DFT finished it. No distortion of lower symmetry was looked for, except any that an order of spins or orbitals brings, so the crystal may be unstable against one.", "The hull is built from a list of measured and predicted phases of these elements, in the same method. Most of those were relaxed by a learned potential and then loosely by DFT, which in a few left the potential's cell as it was.", "In our tests the cohesive energies of 22 transition metals missed by 0.4 eV per atom on average, and a compound carries its elements' errors in proportion.", "The states at the Fermi level are averaged over about 0.1 eV.", "r²SCAN can give a metal moments that are too large, or that the real one lacks, and can choose the wrong order."], "structure": {"cell": {"a": 4.19, "c": 16.373}, "sites": [["La", "4e", 0, 0, 0.1733], ["Ti", "4c", 0, 0.5, 0], ["Ge", "4e", 0, 0, 0.388]], "relaxed_in": "r²SCAN", "before_relaxation": {"source": "a calculated one from the Alexandria database", "space_group": "I4/mmm", "cell": {"a": 4.159, "c": 16.481}, "sites": [["La", "4e", 0, 0, 0.1734], ["Ti", "4c", 0, 0.5, 0], ["Ge", "4e", 0, 0, 0.3887]]}}, "values": {"formation_energy_eV_per_atom": -0.725, "energy_above_hull_meV_per_atom": 10, "cohesive_energy_eV_per_atom": 4.89, "band_gap_eV": 0.0, "states_at_fermi_level_per_eV_per_atom": 0.48, "unenhanced_sommerfeld_coefficient_mJ_per_K2_per_mol_of_atoms": 1.13, "density_g_per_cm3": 5.99, "volume_Å3_per_atom": 23.96, "magnetic_order": "ferromagnetic", "kind_of_order_is_decided_in_this_method": true, "net_moment_μB_per_formula_unit": 2.04, "dimensions_of_bonding": 3, "is_polar": false, "nearest_neighbours_Å": {"Ti–Ge": 2.78, "La–Ge": 3.13}, "neighbours": {"La": "5 Ge (4 at 3.13 and 1 at 3.51 Å), 4 Ti at 3.53 Å and 4 La at 3.88 Å", "Ti": "4 Ge at 2.78 Å, 4 Ti at 2.96 Å and 4 La at 3.53 Å", "Ge": "4 Ti at 2.78 Å and 5 La (4 at 3.13 and 1 at 3.51 Å)"}, "shortest_distances_of_other_pairs_Å": {"Ge–Ge": 3.67}, "lowest_mixture_of_other_formulas": [{"formula": "La4Ge3", "space_group": "I-43d", "share_of_atoms": 0.583, "formation_energy_eV_per_atom": -0.974, "structure_is_by_analogy": true}, {"formula": "Ti2Ge", "space_group": "P-62m", "share_of_atoms": 0.25, "formation_energy_eV_per_atom": -0.67, "structure_is_from": "Alexandria"}, {"formula": "Ti", "share_of_atoms": 0.167}], "energy_above_that_mixture_meV_per_atom": 10}, "notes_on_the_results": {"notes": ["The formation energy is relative to double hcp La, ω-Ti (lower in r²SCAN than its usual form) and diamond Ge.", "Another structure of this formula, one from the Materials Project in space group P4/nmm, lies 4 meV per atom below the crystal, which counts as a tie, and has nearly the same volume.", "The relaxed crystal is itself among the listed phases, one built by analogy."]}, "run_times": {"relaxation_and_ground_state": ["The learned potential PET-MAD, first guess at the structure, which DFT may not use (6 atoms): 13 s on 4 vCPUs (Intel Xeon).", "r²SCAN single point, 9 runs: from 13 s (6 atoms, 64 k-points, spin-polarised) to 59 s (12 atoms, 196 k-points, spin-polarised, light settings) on 4 vCPUs (Intel Xeon), summing to 5.1 min.", "r²SCAN single point, 6 runs (spin-polarised): from 10 s (12 atoms, 200 k-points, light settings) to 45 s (24 atoms, 144 k-points, light settings) on 16 vCPUs (AMD EPYC), summing to 2.5 min.", "r²SCAN relaxation, 2 runs (243 k-points, spin-polarised): 14 s (6 atoms, 6 steps) and 25 s (12 atoms, 5 steps) on 16 vCPUs (AMD EPYC).", "r²SCAN single point with band energies (6 atoms, 576 k-points, bands at 157 k-points, spin-polarised): 14 s on 16 vCPUs (AMD EPYC).", "Together these used 76 vCPU-minutes."]}}